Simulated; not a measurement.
{"title": "The resistivity that dilute P adds to W", "method": "Plane-wave PAW DFT in our DFT code, at 570 eV with a Fermi–Dirac smearing of 0.1 eV. In a small cell of 64 sites, r²SCAN relaxed each defect from one or more shaken starts with no symmetry, and the lowest end was searched for lower electronic and magnetic states in each functional but LAK, which is run without spin, and only where r²SCAN finds no moment. A moment that gains under 0.01 eV is dropped. That form, and up to two within 0.2 eV of it, were then relaxed with their symmetry held in a large cell of 216 sites at the crystal's own lattice, which chose between them. The resistivity is that of a lone defect in the infinite metal, to all orders in the large cell's self-consistent potential (on 3×3×3 k-points), and is averaged over its equivalent sites and orientations. One at.% is one defect for each 100 of the crystal's atoms. PBEsol, RPBE and LAK take the same structure, scaled to their own volume of the crystal. It's the cold, dilute limit, with no phonons, clusters or Kondo effect, and with no spin–orbit coupling unless that is named.", "our tests": "In our r²SCAN tests on about ten symmetric defects in six good metals, a denser mesh or a smearing of 0.04 eV changed the resistivity by at most 2%, and a cell of half the size by at most 4% (or 5% for one very weak scatterer). On 28 impurities' places, about twice as many fresh starts of the same kinds found nothing lower by more than about 0.01 eV, but other kinds of start often did. The functionals' spread is no bound on the error. Every guest between the sites also had a separate search, which began with it in a host atom's place. That found a lower form for about one in twelve, all in compounds, and their records give that form or tell of it. About half of all the guests between the sites also had a wider search in VASP, which led to a form lower than ours for about 4% of them, so some of the rest probably have one too. Where H, B, C, N, O, F, P, S, Cl or Ar stands for a host atom, it was also searched from farther off that site. That found a lower form or pair at about one site in five, as their records say. Other guests had that search only in a few roomy hosts. About 600 of the searched sites also had a wider search in VASP, which led to a still lower form or pair at about 4% of them, so some of the rest probably have one too.", "lab check": "This method passed its lab check on elemental metals. The main method differed from the measured residual resistivities of 67 solutes and vacancies, in 12 elemental metals, by 30% on average, where our limit for passing is 35%. The 6 vacancies were off by a factor of 1.6 on average (5 too high), and the 12 solutes in cobalt by a factor of 1.6 on average (11 too low). The worst was a magnetic solute, too low by a factor of 4.9 in r²SCAN, but within a quarter in three other functionals. The main method differed from 6 less certain values, among them Ru's only two, by a factor of 2.3 on average. We found no measurement for Rh, Ir or a compound.", "host": {"formula": "W", "structure": "bcc", "space group": "Im-3m (229)", "a, b and c in r²SCAN, Å": [3.169, 3.169, 3.169]}, "defects": [{"defect": "P between the sites", "the added resistivity in the dilute limit, in µΩ·cm per at.%, as a mean over directions": {"r²SCAN": 16.4, "PBEsol": 14.6, "RPBE": 17.0, "LAK": 19.0}, "the methods' range, as % of their mean": 26, "that resistivity from the small cell, in r²SCAN": {"relaxed": 16.7, "relaxed, with spin–orbit coupling": 20.0}, "the relaxed defect, in r²SCAN": {"nearest atoms' distances from it, Å (and those of their sites in the perfect crystal)": ["2 W at 2.14 (1.58)", "4 W at 2.32 (2.24)"], "largest move of a host atom, Å": 0.55, "swelling of the crystal at a fixed number of sites, Å³, from the stress": 19.8, "Bader charge, e": -1.2}, "search": {"starts": 3, "of which ended in this form": 3}, "doubts": ["Some of these results are doubtful; see the notes after them."], "notes_on_the_results": {"doubts": ["Its r²SCAN energy of formation is about 0.4 eV lower than in the small cell, and so may not have converged.", "Spin–orbit coupling, which these values lack, raises the small cell's by 20%."]}}, {"defect": "P on the W site", "the added resistivity in the dilute limit, in µΩ·cm per at.%, as a mean over directions": {"r²SCAN": 10.3, "PBEsol": 9.22, "RPBE": 10.7, "LAK": 12.2}, "the methods' range, as % of their mean": 28, "that resistivity from the small cell, in r²SCAN": {"relaxed": 10.4, "with the host's atoms left on their sites": 10.2, "relaxed, with spin–orbit coupling": 15.1}, "the relaxed defect, in r²SCAN": {"nearest atoms' distances from it, Å (and those of their sites in the perfect crystal)": ["8 W at 2.73 (2.74)", "6 W at 3.17 (3.17)"], "largest move of a host atom, Å": 0.01, "swelling of the crystal at a fixed number of sites, Å³, from the stress": -3.8, "Bader charge, e": -0.93}, "search": {"starts": 2, "of which ended in this form": 2}, "doubts": ["Some of these results are doubtful; see the notes after them."], "notes_on_the_results": {"doubts": ["Spin–orbit coupling, which these values lack, raises the small cell's by 45%."]}}], "where it sits": {"about": "Each place's energy over the lowest one's, in eV, with any host atom that it replaces returned to the crystal. Vibrations are left out, and this doesn't say how much dissolves.", "between the sites": {"r²SCAN": 4.28, "PBEsol": 4.52, "RPBE": 4.05}, "on the W site": {"r²SCAN": 0.0, "PBEsol": 0.0, "RPBE": 0.0}}, "series": ["The resistivity of P between the sites in conductors for wiring", "The resistivity of foreign atoms between the sites of W", "The resistivity of P in place of an atom in conductors for wiring", "The resistivity of foreign atoms on the W site of W"], "structures, in r²SCAN": {"crystal": {"primitive vectors, Å": [[-1.5845, 1.5845, 1.5845], [1.5845, -1.5845, 1.5845], [1.5845, 1.5845, -1.5845]], "atoms, Å": ["W 0 0 0"], "supercell, in primitive vectors": [[6, 0, 0], [0, 6, 0], [0, 0, 6]]}, "P between the sites": {"place in the crystal, Å": [1.584, 1.584, 0.0], "nearest atoms, from there": ["P 0 0 0", "W 0 0 -2.136", "W 0 0 2.136", "W -1.637 -1.637 0", "W 1.637 -1.637 0", "W -1.637 1.637 0", "W 1.637 1.637 0", "W 0 -3.181 1.621", "W 3.181 0 -1.621", "W -3.181 0 -1.621", "W -3.181 0 1.621", "W 0 3.181 -1.621", "W 3.181 0 1.621", "W 0 3.181 1.621", "W 0 -3.181 -1.621", "W 1.641 1.641 -3.249", "W -1.641 1.641 -3.249", "W -1.641 -1.641 3.249", "W 1.641 -1.641 3.249", "W -1.641 1.641 3.249", "W 1.641 1.641 3.249", "W 1.641 -1.641 -3.249", "W -1.641 -1.641 -3.249"]}, "P on the W site": {"place in the crystal, Å": [0.0, 0.0, 0.0], "nearest atoms, from there": ["P 0 0 0", "W 1.579 1.579 -1.579", "W -1.579 -1.579 1.579", "W 1.579 -1.579 1.579", "W -1.579 1.579 -1.579", "W -1.579 1.579 1.579", "W 1.579 1.579 1.579", "W 1.579 -1.579 -1.579", "W -1.579 -1.579 -1.579", "W 3.171 0 0", "W -3.171 0 0", "W 0 3.171 0", "W 0 0 3.171", "W 0 -3.171 0", "W 0 0 -3.171", "W 0 -3.163 3.163", "W 0 3.163 -3.163", "W -3.163 0 3.163", "W 3.163 3.163 0", "W 3.163 0 3.163", "W -3.163 3.163 0", "W 0 3.163 3.163", "W 0 -3.163 -3.163", "W 3.163 0 -3.163", "W 3.163 -3.163 0", "W -3.163 0 -3.163", "W -3.163 -3.163 0"]}}, "run_times": ["r²SCAN relaxation of the perfect crystal in our DFT code (1 atoms): 5 s on 8 vCPUs (AMD EPYC).", "r²SCAN relaxations from several starts, without symmetry, in our DFT code, 2 runs (64 to 65 atoms): 707 to 976 s each on 16 vCPUs (AMD EPYC).", "r²SCAN search for lower electronic states in our DFT code, 2 runs (64 to 65 atoms): 666 to 2,574 s each on 16 vCPUs (AMD EPYC, Intel Xeon).", "PBEsol stresses of the perfect crystal, for its volume, in our DFT code (1 atoms): 7 s on 8 vCPUs (AMD EPYC).", "PBEsol search for lower electronic states in our DFT code, 2 runs (64 to 65 atoms): 139 to 411 s each on 16 vCPUs (AMD EPYC).", "RPBE stresses of the perfect crystal, for its volume, in our DFT code (1 atoms): 7 s on 8 vCPUs (AMD EPYC).", "RPBE search for lower electronic states in our DFT code, 2 runs (64 to 65 atoms): 226 to 896 s each on 16 vCPUs (AMD EPYC).", "r²SCAN relaxation in our DFT code, 2 runs (216 to 217 atoms): 274 to 285 s each on 16 vCPUs (AMD EPYC, Intel Xeon).", "r²SCAN residual resistivity in our DFT code, 5 runs (64 to 217 atoms): 63 to 1,422 s each on 16 vCPUs (AMD EPYC, Intel Xeon).", "PBEsol residual resistivity in our DFT code, 2 runs (216 to 217 atoms): 197 to 327 s each on 16 vCPUs (AMD EPYC).", "RPBE residual resistivity in our DFT code, 2 runs (216 to 217 atoms): 233 to 931 s each on 16 vCPUs (AMD EPYC, Intel Xeon).", "LAK stresses of the perfect crystal, for its volume, in our DFT code (1 atoms): 7 s on 8 vCPUs (AMD EPYC).", "LAK residual resistivity in our DFT code, 2 runs (216 to 217 atoms): 381 to 1,681 s each on 16 vCPUs (AMD EPYC, Intel Xeon).", "r²SCAN+SOC residual resistivity in our DFT code, 2 runs (64 to 65 atoms): 210 to 367 s each on 16 vCPUs (AMD EPYC).", "r²SCAN single point on the perfect supercell in our DFT code, 2 runs (64 to 216 atoms): 17 to 71 s each on 16 vCPUs (AMD EPYC).", "PBEsol single point on the perfect supercell in our DFT code (216 atoms): 71 s on 16 vCPUs (AMD EPYC).", "RPBE single point on the perfect supercell in our DFT code (216 atoms): 62 s on 16 vCPUs (AMD EPYC).", "r²SCAN stresses of the perfect crystal, for its volume, in our DFT code (1 atoms): 6 s on 8 vCPUs (AMD EPYC)."]}